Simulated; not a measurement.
{"formula": "CrZr3S8", "space_group": "R-3m", "property": "relaxed structure and formation energy", "method": {"name": "r²SCAN+rVV10", "program": "dft", "known_error": "On layered crystals in our tests, it missed measured formation enthalpies by 0.08 eV per atom and volumes by 1.9% on average. Its competing phases and elements may have used any of our builds. Put on one zero, their energies agreed within 0.13 meV per atom in nine of ten, but about one magnetic run in fifty ended in another state."}, "notes": ["A learned potential took the relaxation's first steps, and DFT finished it. No distortion of lower symmetry was looked for, except any that an order of spins or orbitals brings, so the crystal may be unstable against one.", "The hull is built from a list of measured and predicted phases of these elements, in the same method. Most of those were relaxed by a learned potential and then loosely by DFT, which in a few left the potential's cell as it was.", "In our tests the cohesive energies of 22 transition metals missed by 0.4 eV per atom on average, and a compound carries its elements' errors in proportion.", "The states at the Fermi level are averaged over about 0.1 eV.", "A label such as S1 counts that element's sites, in the structure's order.", "Our list of phases has no other structure of this formula, so none was compared.", "Without a U, r²SCAN+rVV10 can turn an insulating sulfide or selenide with moments into a metal, as r²SCAN did GaV₄S₈ in our tests, though most such metals had no gap in HSE06 either.", "r²SCAN+rVV10 can give a metal moments that are too large, or that the real one lacks, and can choose the wrong order."], "caution": "Some of these results are doubtful; see the notes after them.", "values": {"formation_energy_eV_per_atom": -1.469, "energy_above_hull_meV_per_atom": 114, "cohesive_energy_eV_per_atom": 5.33, "band_gap_eV": 0.0, "states_at_fermi_level_per_eV_per_atom": 0.54, "unenhanced_sommerfeld_coefficient_mJ_per_K2_per_mol_of_atoms": 1.28, "density_g_per_cm3": 3.67, "volume_Å3_per_atom": 21.96, "magnetic_order": "antiferromagnetic", "kind_of_order_is_decided_in_this_method": false, "net_moment_μB_per_formula_unit": 0.0, "dimensions_of_bonding": 2, "is_polar": false, "nearest_neighbours_Å": {"Cr–S": 2.43, "Zr–S": 2.55}, "neighbours": {"Cr": "6 S at 2.43 Å [CrS₆ octahedron]", "Zr": "6 S at 2.55 Å [ZrS₆ octahedron, angles 85 to 95°]", "S1": "3 Zr at 2.55 Å", "S2": "1 Cr at 2.43 Å and 2 Zr at 2.55 Å"}, "shortest_distances_of_other_pairs_Å": {"Cr–Zr": 3.6, "Zr–Zr": 3.6}, "lowest_mixture_of_other_formulas": [{"formula": "ZrS2", "space_group": "P-3m1", "share_of_atoms": 0.625, "formation_energy_eV_per_atom": -1.796, "structure_is_from": "the Materials Project"}, {"formula": "Cr2S3", "space_group": "R-3", "share_of_atoms": 0.208, "formation_energy_eV_per_atom": -1.059, "structure_is_from": "the Materials Project"}, {"formula": "ZrS3", "space_group": "P2_1/m", "share_of_atoms": 0.167, "formation_energy_eV_per_atom": -1.439, "structure_is_from": "the Materials Project"}], "energy_above_that_mixture_meV_per_atom": 114}, "structure": {"cell": {"a": 7.206, "c": 17.579}, "sites": [["Cr", "3a", 0, 0, 0], ["Zr", "9e", 0.5, 0, 0], ["S", "6c", 0, 0, 0.2494], ["S", "18h", 0.1591, 0.8409, 0.0802]], "relaxed_in": "r²SCAN+rVV10", "before_relaxation": {"source": "a guess, made by putting other elements into a known structure and scaling its cell", "space_group": "C2/m", "cell": {"a": 12.143, "b": 7.001, "c": 8.091, "beta": 120.6}, "sites": [["Cr", "2a", 0, 0, 0], ["Zr", "2b", 0, 0.5, 0], ["Zr", "4e", 0.25, 0.25, 0], ["S", "4i", 0.2362, 0, 0.2136], ["S", "4i", 0.2595, 0, 0.7823], ["S", "8j", 0.0095, 0.2457, 0.7864]]}}, "notes_on_the_results": {"notes": ["The crystal's relaxation moved far from the starting structure.", "The crystal's relaxation began in space group C2/m with 12 atoms in the primitive cell, and ended within 0.03 Å of the higher symmetry of space group R-3m.", "Through its 6 S, Cr shares edges with 6 Zr. Through its 6 S, Zr shares edges with 2 Cr and 4 Zr.", "The strongest bonds, judged by their lengths, form layers, and the shortest contact between those is S–S at 3.58 Å.", "The formation energy is relative to antiferromagnetic bcc Cr, ω-Zr (lower in r²SCAN+rVV10 than its usual form) and orthorhombic S₈.", "The magnetic order is undecided, since the lowest states are too close to rank with confidence.", "Its Fermi level lies about 0.3 eV below a gap of about 1.1 eV, with 2 holes between them for every 24 atoms."]}, "run_times": {"relaxation_and_ground_state": ["The learned potential PET-OMat, first guess at the structure, which DFT may not use (12 atoms): 10 s on 4 vCPUs (AMD EPYC).", "r²SCAN+rVV10 single point (12 atoms, 36 k-points, spin-polarised): 19 s on 4 vCPUs (AMD EPYC).", "r²SCAN+rVV10 single point, 18 runs (light settings): from 8 s (12 atoms, 192 k-points) to 52 s (48 atoms, 48 k-points, spin-polarised) on 16 vCPUs (AMD EPYC), summing to 5.8 min.", "r²SCAN+rVV10 relaxation, 5 runs (spin-polarised): from 21 s (12 atoms, 7×7×7 k-mesh, 2 steps) to 65 s (24 atoms, 192 k-points, 6 steps) on 16 vCPUs (AMD EPYC), summing to 2.8 min.", "r²SCAN+rVV10 single point with band energies (24 atoms, 192 k-points, bands at 149 k-points, spin-polarised): 3.0 min on 16 vCPUs (AMD EPYC).", "Together these used 3.1 vCPU-hours."]}}